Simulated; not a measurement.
{"formula": "NiMn2O4", "space_group": "Imma", "property": "magnetic ground state among collinear orders", "method": {"name": "r²SCAN+U (U = 2.4 eV on Ni and 1.7 eV on Mn)", "program": "dft", "known_error": "On oxides and halides with a U in our tests, it told rightly whether a magnet has a net moment or is an antiferromagnet in 158 of 184, missed measured ordered moments by 0.3 μB on average, and gave an order to 10 of 11 that really have none. Its competing phases and elements may have used one too. Put on one zero, their energies agreed within 0.13 meV per atom in nine of ten, but about one magnetic run in fifty ended in another state."}, "notes": ["The moments are spins alone, and a site's is that within a sphere whose radius is about 0.4 of its atom's shortest bond.", "A label such as Mn1 counts that element's sites, in the structure's order.", "In our tests on oxides, the gap in r²SCAN with a U missed measured ones by 0.5 eV on average, and was about as often too wide as too narrow."], "caution": "Some of these results are doubtful; see the notes after them.", "structure": {"cell": {"a": 5.885, "b": 5.921, "c": 8.516}, "sites": [["Ni", "4a", 0, 0, 0], ["Mn", "4c", 0.25, 0.25, 0.25], ["Mn", "4e", 0, 0.25, 0.6149], ["O", "8h", 0, 0.0324, 0.2468], ["O", "8i", 0.2329, 0.25, 0.027]], "relaxed_in": "r²SCAN+U (U = 2.4 eV on Ni and 1.7 eV on Mn)", "starting_structure": "a calculated one from the Materials Project"}, "values": {"magnetic_order": "ferrimagnetic", "kind_of_order_is_decided_in_this_method": true, "net_moment_μB_per_formula_unit": 6.0, "magnetisation_T": 0.94, "site_moments_μB": {"Ni": -1.65, "Mn1": 2.88, "Mn2": 3.9, "O1": -0.09, "O2": -0.06}, "list_of_orders": [{"order": "the ground state's order (spins opposed in none of the Mn1–Mn1 pairs at 2.94 Å, none of the Ni–Ni pairs at 2.98 Å, all of the Mn1–Ni pairs at 2.99 Å, all of the Mn2–Ni pairs at 3.45 Å and none of the Mn1–Mn2 pairs at 3.46 Å)", "energy_meV_per_magnetic_atom": -49}, {"order": "spins opposed in none of the Mn1–Mn1 pairs at 2.94 Å, none of the Ni–Ni pairs at 2.98 Å, all of the Mn1–Ni pairs at 2.99 Å, half of the Mn2–Ni pairs at 3.45 Å and half of the Mn1–Mn2 pairs at 3.46 Å", "energy_meV_per_magnetic_atom": -27}, {"order": "spins opposed in none of the Mn1–Mn1 pairs at 2.94 Å, all of the Ni–Ni pairs at 2.98 Å, half of the Mn1–Ni pairs at 2.99 Å, half of the Mn2–Ni pairs at 3.45 Å and all of the Mn1–Mn2 pairs at 3.46 Å", "energy_meV_per_magnetic_atom": -25}, {"order": "spins opposed in all of the Mn1–Mn1 pairs at 2.94 Å, none of the Ni–Ni pairs at 2.98 Å, half of the Mn1–Ni pairs at 2.99 Å, all of the Mn2–Ni pairs at 3.45 Å and half of the Mn1–Mn2 pairs at 3.46 Å", "energy_meV_per_magnetic_atom": -22}, {"order": "parallel spins", "energy_meV_per_magnetic_atom": 0}]}, "measured": ["Measured on NiMn2O4 (phase not stated): saturation moment per atom 0.05 μB (4.2 K, cation distribution parameter y = 0.74).", "Measured on NiMn2O4 (spinel, Fd-3m): saturation moment per atom 0.25 μB.", "Measured on NiMn2O4 (phase not stated): saturation moment per atom 0.25 μB (4.2 K, cation distribution parameter y = 0.93)."], "ground_state": {"method": "r²SCAN+U", "program": "dft", "energy_above_hull_meV_per_atom": 17}, "notes_on_the_results": {"notes": ["By their coarse meshes of k-points, the list's energies can be several meV off.", "The crystal lies 17 meV per atom above another structure of this formula, one built by analogy with a form of NiAl₂O₄, in space group P4_122.", "Spins are parallel out to 2.96 Å, and opposed in all of the Mn1–Ni pairs at 2.98 Å and in all of the Mn2–Ni pairs at 3.44 Å.", "This is the lowest state found from 18 collinear starts. The list's distances and energies, per Ni or Mn atom, are from rougher runs with fewer k-points, on the structure relaxed from parallel spins. With the two compared states relaxed and with the full k-points, this state lies 51 meV per Ni or Mn atom below parallel spins. The list leaves out further states, from −23 up."]}}